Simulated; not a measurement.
{"formula": "Sr3SbAs", "space_group": "P2_1/c", "property": "band gap under pressure", "method": {"name": "r²SCAN+rVV10, from cells of slightly less and more volume with the shape and atoms relaxed, at 0 K", "program": "dft", "known_error": "In our tests of r²SCAN on nine mostly stiff crystals without moments, the gap's dE/d ln V was on average 1.0 eV from the measured one and its dE/dP 7 meV per GPa, though a soft crystal's error per GPa can be many times that."}, "notes": ["The slopes leave out spin–orbit coupling, which can change them.", "The remaining notes are on the crystal's structure and ground state.", "Without spin–orbit coupling, a narrow gap in r²SCAN+rVV10 of a compound of Sb, Te, Hg or Tl can be too wide as well as too narrow."], "values": {"gap_slope_with_pressure_meV_per_GPa": 41.4, "gap_slope_with_log_volume_eV": -1.37, "least_direct_gap_slope_with_log_volume_eV": -1.37, "hydrostatic_bulk_modulus_GPa": 33.0}, "structure": {"cell": {"a": 9.286, "b": 8.591, "c": 8.911, "beta": 98.97}, "sites": [["Sr", "4e", 0.0545, 0.0062, 0.2206], ["Sr", "4e", 0.2677, 0.1136, 0.585], ["Sr", "4e", 0.3714, 0.7042, 0.483], ["Sb", "4e", 0.413, 0.0659, 0.2639], ["As", "4e", 0.0581, 0.7177, 0.0123]], "relaxed_in": "r²SCAN+rVV10", "starting_structure": "a calculated one from the Alexandria database"}, "ground_state": {"method": "r²SCAN+rVV10", "program": "dft", "energy_above_hull_meV_per_atom": 34, "band_gap_eV": 0.93, "band_gap_with_spin_orbit_eV": 0.91, "magnetic_order": "none"}, "notes_on_the_results": {"notes": ["With 2% less and more volume (steps of 0.02 in ln V), and the shape and atoms relaxed, the pressure changes by +0.68 and −0.64 GPa, which is a bulk modulus of 33.0 GPa. Each 1% of volume changes a by 0.22%, b by 0.30% and c by 0.43%, and the angles too.", "The r²SCAN+rVV10 gap changes by +27 meV when squeezed and by −28 meV when stretched, so dE/d ln V is −1.37 eV and dE/dP is 41.4 meV per GPa.", "The gap stays direct, so the least direct gap has nearly the same slope.", "The remaining notes are on the crystal's structure and ground state.", "Another structure of this formula, one built by analogy with a form of Ca₃SbAs, in space group Pmmn, lies 28 meV per atom below the crystal."]}, "run_times": {"this_property": ["r²SCAN+rVV10 relaxation in a fixed cell, 9 runs (20 atoms, 60 k-points): from 14 s (1 step) to 49 s (4 steps) on 16 vCPUs (AMD EPYC), summing to 4.8 min.", "r²SCAN+rVV10 single point with band energies, 3 runs (20 atoms, 36 k-points, bands at 44 k-points): 22 to 27 s each on 16 vCPUs (AMD EPYC), summing to 74 s.", "Together these used 96 vCPU-minutes."]}}